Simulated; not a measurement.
{"material": "amorphous Zr₇₀Al₃₀ oxide", "nominal_atomic_percent": {"Al": 10.53, "O": 64.91, "Zr": 24.56}, "how_its_cells_were_made": "The learned potential PET-MAD-S 1.6 cooled 6 melts of about 98 atoms (starting temperature 3600 to 3900 K) at 80 to 87 K/ps, with its pressure corrected to DFT's, to 45% of their starting temperature, and then to 300 K in a few ps. VASP, in r²SCAN+rVV10 without spin, then relaxed each glass's atoms and volume at 0 K. Springs kept the hot anions from pairing. So fast a quench leaves more disorder than a real glass has, and the composition may really crystallise or unmix.", "cells": 6, "density": {"method": "The volume that VASP's r²SCAN+rVV10 gave after the learned potential's quench.", "known_error": "It was 4% from the measured density (root mean square) in 45 oxide glasses and dense films.", "g_per_cm3": 4.94}, "thermal_conductivity": {"method": "Calculated by the harmonic theory of Allen and Feldman, in r²SCAN+rVV10 without spin, by our plane-wave PAW DFT code. That relaxed each cell's atoms again at its volume, to 0.003 eV/Å, and found its force constants by perturbation theory, at 500 eV and Γ. They were interpolated to 4×4×4 wavevectors, with the long-ranged forces of the Born charges. A mode's diffusivity sums its couplings to the others by the heat flux, and we gave that sum's delta function a Gaussian's standard deviation of 1.2 to 1.3 meV, which is four spacings of the lower half of the modes. The modes have Bose–Einstein statistics, and the structure is frozen at every temperature. Anharmonicity, the long free paths of sound waves, any electrons' heat and a film's interfaces are left out.", "known_error": "It usually reads low, and it failed its check on films. For about 55 bulk oxide glasses at room temperature, it gave a median 0.8 of the measured value, and 0.65 to 1.1 for eight in ten. About a quarter of those were measured as diffusivities, which we multiplied by our own heat capacities. For 19 oxide and nitride films the median was 0.8 too, but that range was 0.5 to 1.6, and it predicted the changes between one laboratory's films no better than assuming none. In–Zn and In–Ga–Zn oxides read 0.45 to 0.75, and no oxide of Hf or Zr could be checked. Other temperatures are nearly unchecked, and the cold values can be much lower still, as Si₃N₄'s was at 100 K.", "numerical_tests": "In tests on three to fourteen oxide cells each, other k-points, a higher cutoff or HSE06 moved the value at 300 K by under 2%. Twice the atoms moved Al₂O₃'s by 2%, and SiO₂'s by −1 ± 8%. VASP's force constants, with our own sum, agreed within 3% in two cells.", "cautions": ["Some of these results are doubtful; see the notes after them."], "at_300_k_w_per_m_k": 1.06, "its_standard_error_over_the_cells": 0.01, "by_cell_at_300_k_w_per_m_k": {"1": 1.04, "2": 1.03, "3": 1.06, "4": 1.03, "5": 1.1, "6": 1.09}, "thermal_diffusivity_at_300_k_mm2_per_s": 0.421, "by_temperature_w_per_m_k": {"100 K": 0.476, "150 K": 0.695, "200 K": 0.857, "250 K": 0.974, "300 K": 1.06, "400 K": 1.16, "500 K": 1.22, "600 K": 1.26}, "notes_on_the_results": {"cautions": ["In cell 5, some interpolated modes away from Γ are imaginary, and are left out.", "In cell 5, halving or doubling the Gaussian changes the value at 100 K by 16%."]}}, "minimum_thermal_conductivity": {"method": "Cahill and Pohl's formula, for comparison, with the speeds of sound from Voigt's averages of VASP's r²SCAN+rVV10 elastic constants. For those a learned potential proposed how the ions follow a strain.", "known_error": "For about 75 oxides and nitrides, the value at 300 K was a median 1.0 times the measured one, and 0.7 to 1.6 for eight in ten. Such cells' Young's moduli average about a fifth under the measured ones, so the speeds are probably a tenth low.", "longitudinal_and_transverse_speeds_km_per_s": [6.24, 3.35], "at_300_k_w_per_m_k": 1.2, "at_high_temperature_w_per_m_k": 1.4}, "thermodynamics": {"method": "Our harmonic sums over the same r²SCAN+rVV10 modes of our DFT code, at constant volume.", "known_error": "They weren't checked against measurements. They leave out anharmonicity, expansion, the glass transition and the configurational entropy.", "heat_capacity_j_per_g_k": {"100 K": 0.178, "150 K": 0.293, "200 K": 0.386, "250 K": 0.456, "300 K": 0.509, "400 K": 0.576, "500 K": 0.615, "600 K": 0.638}, "vibrational_entropy_at_300_k_j_per_k_and_mole_of_atoms": 17.0, "zero_point_energy_mev_per_atom": 74.4}, "vibrations": {"method": "Our sums over the same harmonic r²SCAN+rVV10 modes and Allen–Feldman diffusivities of our DFT code, with the cells pooled. A participation ratio is 1 where all atoms share a mode's energy equally.", "known_error": "They weren't checked against measurements. In four cells of various glasses, VASP's wavenumbers agreed within about 5 cm⁻¹ (root mean square). So small a cell describes the lowest band poorly, and overstates a localised mode's participation ratio.", "columns": ["per cent of the modes", "their mean diffusivity in mm²/s", "per cent of the conductivity at 300 K", "their mean participation ratio at Γ", "per cent of the infrared intensity at Γ, by the Born charges of every cell"], "by_wavenumber_per_cm": {"0 to 50": [0.8, 1.709, 4.2, 0.18, 0.1], "50 to 100": [4.1, 0.766, 10.0, 0.28, 0.6], "100 to 150": [7.3, 0.557, 12.9, 0.29, 1.6], "150 to 200": [8.2, 0.491, 12.4, 0.36, 2.9], "200 to 250": [8.3, 0.442, 10.9, 0.42, 5.4], "250 to 300": [8.6, 0.398, 9.7, 0.46, 9.0], "300 to 350": [7.9, 0.36, 7.6, 0.47, 11.0], "350 to 400": [7.9, 0.349, 6.9, 0.45, 11.2], "400 to 450": [7.5, 0.345, 6.1, 0.43, 10.9], "450 to 500": [7.7, 0.328, 5.5, 0.4, 12.8], "500 to 550": [7.1, 0.307, 4.3, 0.38, 10.9], "550 to 600": [5.8, 0.28, 2.9, 0.33, 8.0], "600 to 650": [4.0, 0.279, 1.8, 0.33, 4.2], "650 to 700": [3.9, 0.289, 1.6, 0.31, 2.8], "700 to 750": [3.8, 0.282, 1.4, 0.28, 3.0], "750 to 800": [3.5, 0.242, 1.0, 0.21, 2.4], "800 to 850": [2.2, 0.21, 0.5, 0.13, 2.1], "850 to 900": [1.0, 0.173, 0.2, 0.06, 0.6], "900 to 950": [0.2, 0.076, 0.0, 0.03, 0.5], "950 to 1000": [0.1, 0.04, 0.0, 0.02, 0.1]}}, "dielectric_response": {"method": "Perturbation theory in r²SCAN+rVV10 by our DFT code, on a shifted 2×2×2 mesh, with the ions' part from the harmonic modes at Γ. One soft mode can dominate that part in a cell, so these are medians over every cell.", "known_error": "These weren't themselves checked against measurements. In 356 oxide cells both constants were a median 2% above those of a method in VASP, whose static constant erred by about 25% against measured oxides. That one was 1.6 to 1.8 times too high for five of nine films with much La or Zr, and only 0.4 to 0.6 of the four highest measured constants, those of Nb₂O₅, SrTa₂O₆, LaLuO₃ and a bismuth borate.", "electronic_dielectric_constant": 4.19, "static_dielectric_constant": 18.7, "mean_born_charges_e": {"Al": 3.02, "O": -2.39, "Zr": 5.01}}, "run_times": ["r²SCAN+rVV10 relaxation, perturbation theory with a field and Allen–Feldman sums in our DFT code, 6 runs (97 to 102 atoms): 422 to 484 s each on 16 vCPUs (AMD EPYC)."]}